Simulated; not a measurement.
{"fragment": "SiHOC(CF3)(CHC(CF3)(O))", "formula": "SiC5H2O2F6", "face": "Ir(111)", "about": "Part of a network of reactions for the thermal atomic layer deposition of Ir on itself. The slab was cut from the crystal at rev-vdW-DF2's lattice (a = 3.859 Å), and is 11.1 Å thick, with its lowest 67% of atoms held. In rev-vdW-DF2's tests of this slab with Cl, CO and an adatom, a finer k-mesh than the energies' moved an energy of adsorption by up to 0.02 eV (1.0%), a wider cell (where the site was the same) by 0.05 eV (2.3%), and more held layers by 0.06 eV (2.9%), where the percentages are of those energies' mean size.", "method": "Plane-wave PAW DFT. rev-vdW-DF2 made the structures and vibrations, from starts that learned potentials proposed, and r²SCAN+rVV10, optB88-vdW and RPBE are single points on those structures. optB88-vdW is close kin to rev-vdW-DF2, so their agreement shows little, and RPBE has no dispersion, so it binds large fragments too weakly. A star marks what is adsorbed. Each fragment is alone in its cell on a clean face, where a film that grows is crowded and rough. Energies are electronic, with no zero-point energy unless they say so. The slab is Ir150, with its lowest 100 atoms held, in a cell of 1.61 nm² by 30 Å, with a dipole correction. Its k-mesh is 2×2 shifted for structures and 3×3 shifted for energies, which are extrapolated from a Gaussian smearing of 0.2 eV. Each energy had a search for lower electronic states. rev-vdW-DF2's also tested for a magnet, and the other methods have spin only where it found one. Free molecules and solids were relaxed in rev-vdW-DF2 too, in cells and meshes of their own, and each method has one cutoff for them and the slab. Atoms count as bonded within 1.22 times the sum of their covalent radii plus 0.1 Å, and hollows of different stacking aren't told apart. Wavenumbers are with the slab held still, so by the reduced mass the stretch of a bond to one of its atoms is too low, by up to about half where that atom is much the lighter.", "search": "The learned potential PET-MAD relaxed 112 starts, which were made by docking it at random sites. It then tried 96 changes to the lowest. Another learned potential relaxed 144 more starts. DFT relaxed 4 of the proposed structures.", "known_errors": ["Against 9 binding energies of H, O and small molecules on Ru, Rh and Ir, derived from measurements, the mean absolute error was 0.33 eV (29% of the mean size) in rev-vdW-DF2, 0.49 (43%) in r²SCAN+rVV10, 0.33 (29%) in optB88-vdW and 0.29 (25%) in RPBE. In rev-vdW-DF2, all of them were too strong. RPBE's error is mostly that of NH₃ and two alkanes, which it binds too weakly or not at all. In rev-vdW-DF2, 7 differences between them of over 0.2 eV (0.61 on average) were 25% off, and 100% had the right sign. So rev-vdW-DF2 missed our pass mark (0.2 eV and 25%, with differences under 50% off and 85% right in sign). Trends between faces are barely tested. No measured case had a halogen, a precursor or a large ligand, or was on Mo or a compound.", "A random 75 early fragments were searched again, about three times as hard and from another seed. In rev-vdW-DF2 that found a state over 0.1 eV lower (3% of a mean formation energy) in 6 of them, by at most 0.8 eV. The larger ones among them had had about 50 to 65 starts on PET-MAD, where later ones have 112."], "first_starts_that_became_something_else_on_PET-MAD": {"SiOC(CF3)(CHC(CF3)(O))* + H*": 39, "cyclo[C(CF3)CHC(CF3)OSiHO]*": 13, "cyclo[C(CF3)(CHC(CF3)(O))OSi]* + H*": 6, "SiHOC(CC(CF3)(O))(CF3)* + H*": 2, "others": 3}, "formation_energy_eV": {"reaction": "2 H2O(g) + 5 CH4(g) + SiH4(g) + 6 HF(g) → SiHOC(CF3)(CHC(CF3)(O))* + 16 H2(g)", "rev-vdW-DF2": 6.14, "r²SCAN+rVV10": 6.21, "optB88-vdW": 5.96, "RPBE": 10.31, "range": "4.35 eV, 61% of their mean size (0.25 eV without RPBE)", "signs": "agree"}, "in_rev-vdW-DF2": {"bonded": "O to 1 Ir; C to 1 Ir (×3); Si to 3 Ir", "bonds_to_the_slab_Å": {"O1–Ir(s)": [2.0], "C2–Ir(s)": [2.14], "C3–Ir(s)": [2.2], "C5–Ir(s)": [2.13], "Si7–Ir(s)": [2.35, 2.4, 2.95]}, "own_bonds_Å": {"O1–C2": 1.39, "C2–C3": 1.52, "C3–C5": 1.52, "C5–O6": 1.42, "O6–Si7": 1.68, "Si7–H8": 1.49, "C5–C9": 1.55, "C9–F10": 1.35, "C9–F11": 1.37, "C9–F12": 1.35, "C2–C13": 1.56, "C13–F14": 1.35, "C13–F15": 1.35, "C13–F16": 1.36}, "bader_charge_e": 0.01, "bader_charges_e": {"O1": -0.89, "C2": 0.45, "C3": -0.09, "C5": 0.42, "O6": -1.27, "Si7": 2.22, "C9": 1.72, "F10": -0.61, "F11": -0.64, "F12": -0.64, "C13": 1.76, "F14": -0.63, "F15": -0.65, "F16": -0.62}, "work_function_eV": {"clean": 5.75, "with_it": 5.98}, "d_band_centre_of_the_bonded_atoms_when_clean_eV": -2.13, "largest_move_of_a_slab_atom_Å": 0.13, "wavenumbers_cm-1": "46 67 69 78 88 101 130 157 180 206 233 245 261 304 320 337 347 404 420 466 487 513 522 526 539 551 586 661 667 696 733 784 815 827 923 930 982 1022 1047 1073 1084 1099 1108 1158 1171 1253 2156 2936", "poses_and_their_eV_above_it_on_the_structures_mesh": [["O to 1 Ir; C to 1 Ir (×3); Si to 3 Ir", 0.0], ["O to 1 Ir (×2); C to 1 Ir (×2); Si to 3 Ir", 0.07], ["O to 1 Ir; C to 1 Ir (×2); Si to 3 Ir", 0.1]], "structure_Å": "O1 0.00 0.00 1.99; C2 1.37 0.25 2.03; C3 1.59 1.75 2.08; H4 0.86 2.24 2.76; C5 3.00 2.32 2.17; O6 3.99 1.56 2.83; Si7 5.38 1.12 1.99; H8 6.26 0.66 3.10; C9 3.00 3.62 3.00; F10 2.71 3.34 4.29; F11 2.05 4.53 2.60; F12 4.19 4.25 2.99; C13 1.92 -0.66 3.18; F14 1.24 -1.83 3.21; F15 3.22 -0.98 3.08; F16 1.73 -0.04 4.37; Ir(s) -0.56 -0.06 0.07; Ir(s) 2.15 -0.10 0.07; Ir(s) 0.83 2.35 0.10; Ir(s) 3.50 2.39 0.10; Ir(s) 4.90 -0.09 0.04; Ir(s) 6.27 2.34 0.11"}, "run_times": ["a search for a fragment's poses with the learned potential PET-MAD (166 atoms): 1,381 s on 16 vCPUs (Intel Xeon).", "relaxations with a learned potential, and not DFT (166 atoms): 28 s on one shared H100.", "rev-vdW-DF2 relaxation of a slab, 5 runs (150 to 166 atoms): 177 to 1,563 s each on 16 vCPUs (AMD EPYC, Intel Xeon).", "a run of the DFT code that needed more memory, 3 runs (150 to 166 atoms): 252 to 596 s each on 16 vCPUs (AMD EPYC, Intel Xeon).", "rev-vdW-DF2 single point on a slab, with a search for lower electronic states, 3 runs (150 to 166 atoms): 962 to 1,576 s each on 32 vCPUs (AMD EPYC, Intel Xeon).", "r²SCAN+rVV10 single point on a slab, with a search for lower electronic states, 2 runs (150 to 166 atoms): 475 to 752 s each on 16 vCPUs (AMD EPYC).", "optB88-vdW single point on a slab, with a search for lower electronic states, 2 runs (150 to 166 atoms): 189 to 438 s each on 16 vCPUs (AMD EPYC, Intel Xeon).", "RPBE single point on a slab, with a search for lower electronic states, 2 runs (150 to 166 atoms): 123 to 434 s each on 16 vCPUs (AMD EPYC, Intel Xeon).", "rev-vdW-DF2 single point on a slab, with a search for lower electronic states (150 atoms): 111 s on 16 vCPUs (AMD EPYC).", "rev-vdW-DF2 force constants of an adsorbate by finite differences in the DFT code, 3 runs (166 atoms): 1,502 to 2,043 s each on 16 vCPUs (AMD EPYC)."]}